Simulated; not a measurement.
{"material": "amorphous Sn₈₀Zn₂₀ oxide", "family": "amorphous oxide semiconductors", "design": {"base": "Sn", "second": "Zn", "second_percent": 20, "third": null, "third_percent": 0, "fourth": null, "fourth_percent": 0}, "nominal_atomic_percent": {"O": 64.29, "Sn": 28.57, "Zn": 7.14}, "method": "One cell of this glass, which learned potentials quenched from the melt and DFT then relaxed. One cell's values scatter about the glass's. Springs kept the hot anions from pairing. So fast a quench leaves more disorder than a real glass has, and the composition may really crystallise or unmix. VASP then calculated the cells in r²SCAN+rVV10 at one k-point, without spin. A cell counts as relaxed if no force is over 0.15 eV/Å. A learned potential proposes how the ions follow a strain or a field, and directions in which it slides are pinned. That can leave one cell's modulus a fifth too high. The moduli are Voigt's averages, an upper bound. Neighbours are counted within 1.32 times the cation's usual distance to its three nearest anions, and their means are over the cations. The mean bond length averages each kind of bond's median. The formation energy is from the elements' crystals and molecules, whose runs had their own cutoff and k-meshes, with no correction. The electrons' responses are plain r²SCAN's. The spectrum is of independent electrons on a finer mesh, with the empty bands raised by HSE06's shift. Tauc's line is fitted where α is 30,000 to 200,000 per cm, and no gap is given where it ends well below the cells' lowest transitions. The index is at 633 nm, from ε∞ in a finite field, with that spectrum's dispersion.", "check_against_measurements": {"summary": "Against measurements on dense films and bulk glasses of oxides and oxynitrides, this method's mean error, and its root-mean-square error in a change, were: density 1% low and 5% (45 cases); Young's modulus 18% low and 21% (29 cases); index 1% high and 3% (34 cases); dielectric constant κ 3% low and 37% (76 cases); Tauc gap 13% low and 23% (31 cases, and 1 with no value). Over amorphous materials of all sorts, they were 1% high and 2% for 50 bond lengths, and 1% high and 13% for 53 coordination numbers. No formation energy or thermal conductivity was compared.", "properties": {"density": {"bar": "met", "least_change_taken_as_resolved": "12%"}, "Young's modulus": {"bar": "missed, with an error in a change of 21% (23% among films), against a bar of 11% and 64% for predicting no change", "least_change_taken_as_resolved": "26%"}, "refractive index": {"bar": "missed, with an error in a change of 4.1% among films, against a bar of 3.5% and 19% for predicting no change", "least_change_taken_as_resolved": "7%"}, "dielectric constant κ": {"bar": "missed, with an error in a change of 37% (45% among films), against a bar of 15% and 90% for predicting no change", "least_change_taken_as_resolved": "57%"}, "mean bond length": {"bar": "missed, with an error in a change of 2.7% among films, against a bar of 2% and 22% for predicting no change", "least_change_taken_as_resolved": "4%"}, "mean coordination number": {"bar": "missed, with an error in a change of 13% (15% among films), against a bar of 10% and 69% for predicting no change", "least_change_taken_as_resolved": "17%"}}}, "atoms_in_the_cell": {"O": 63, "Sn": 28, "Zn": 7}, "density_g_per_cm3": 6.44, "youngs_modulus_gpa": 113.691, "mean_coordination": 5.6, "mean_bond_length_angstrom": 2.052, "formation_energy_ev_per_atom": -1.722, "bulk_modulus_gpa": 119.117, "shear_modulus_gpa": 42.393, "failures": [], "structure_from_the_learned_potential": {"cubic_cell_side_angstrom": 10.739, "positions_angstrom": {"O": [[4.162, 1.179, 0.917], [10.7, 9.169, 4.85], [6.901, 5.045, 4.927], [3.097, 9.409, 2.078], [7.882, 7.839, 4.194], [5.068, 3.734, 6.154], [3.932, 0.324, 8.299], [7.658, 2.378, 4.073], [4.767, 4.294, 2.883], [8.499, 4.808, 2.707], [2.103, 5.273, 2.691], [5.135, 7.441, 3.683], [5.344, 2.897, 9.218], [2.436, 10.481, 4.287], [5.451, 10.09, 3.419], [0.05, 3.88, 2.274], [0.803, 6.217, 6.476], [9.553, 9.864, 10.688], [8.646, 4.838, 9.697], [3.621, 3.774, 0.521], [10.729, 3.752, 7.87], [6.632, 9.651, 7.74], [4.435, 8.615, 9.743], [3.459, 1.777, 5.924], [1.345, 2.244, 10.699], [3.823, 6.864, 0.878], [2.433, 7.492, 4.198], [9.474, 6.86, 0.798], [2.542, 5.411, 8.721], [8.179, 10.305, 5.556], [6.574, 9.414, 0.76], [2.546, 2.241, 3.0], [7.754, 7.631, 9.354], [7.74, 1.105, 9.499], [1.187, 7.764, 1.683], [9.422, 1.53, 1.257], [1.327, 7.925, 9.751], [1.153, 4.926, 0.224], [10.178, 1.743, 4.143], [8.916, 2.034, 6.768], [6.422, 1.6, 6.736], [6.801, 1.606, 1.627], [1.687, 9.191, 7.262], [1.567, 3.685, 5.179], [9.403, 4.285, 5.629], [0.213, 10.323, 2.494], [6.634, 4.146, 0.653], [1.904, 10.379, 10.562], [7.403, 4.451, 7.493], [3.588, 7.357, 7.17], [10.393, 6.728, 8.594], [5.576, 5.93, 9.502], [8.067, 10.209, 2.688], [5.947, 7.539, 6.513], [0.75, 0.892, 6.599], [4.281, 9.781, 6.044], [3.595, 5.369, 4.834], [8.803, 6.745, 6.361], [9.165, 9.417, 7.811], [4.938, 1.918, 3.519], [2.747, 2.55, 8.536], [10.555, 6.327, 3.748], [6.6, 6.919, 1.52]], "Sn": [[7.354, 3.255, 5.847], [7.746, 8.447, 6.389], [3.994, 6.135, 2.78], [0.229, 5.973, 1.744], [1.731, 7.165, 7.929], [7.932, 0.484, 7.639], [6.628, 8.583, 2.749], [6.764, 4.252, 9.403], [3.028, 1.146, 9.986], [9.102, 2.862, 2.707], [9.556, 10.54, 3.974], [1.395, 8.967, 3.339], [9.631, 8.072, 9.852], [3.704, 3.284, 4.53], [6.129, 7.672, 10.456], [5.288, 2.914, 1.462], [1.523, 5.693, 4.769], [4.643, 2.221, 7.501], [10.707, 2.65, 5.973], [1.884, 3.445, 1.571], [9.311, 5.278, 7.736], [8.629, 5.929, 4.443], [7.906, 0.271, 0.566], [2.555, 0.029, 6.301], [1.394, 3.875, 9.245], [4.78, 8.908, 7.758], [3.756, 0.396, 2.857], [2.644, 8.511, 0.341]], "Zn": [[10.679, 9.707, 6.759], [5.403, 5.734, 6.004], [0.231, 0.323, 0.698], [6.649, 0.844, 3.571], [3.832, 5.422, 10.178], [7.985, 5.568, 0.979], [4.06, 8.092, 5.16]]}}, "structure_relaxed_by_dft": {"cubic_cell_side_angstrom": 10.729, "positions_angstrom": {"O": [[4.173, 1.169, 0.925], [10.683, 9.147, 4.839], [6.882, 5.041, 4.922], [3.102, 9.401, 2.075], [7.881, 7.833, 4.184], [5.056, 3.73, 6.161], [3.94, 0.32, 8.304], [7.645, 2.382, 4.07], [4.763, 4.286, 2.886], [8.485, 4.807, 2.7], [2.106, 5.262, 2.684], [5.142, 7.433, 3.671], [5.332, 2.889, 9.217], [2.432, 10.468, 4.284], [5.453, 10.073, 3.414], [0.044, 3.876, 2.286], [0.809, 6.219, 6.464], [9.542, 9.862, 10.676], [8.651, 4.815, 9.693], [3.614, 3.763, 0.527], [10.719, 3.749, 7.856], [6.623, 9.648, 7.752], [4.424, 8.596, 9.734], [3.435, 1.781, 5.93], [1.34, 2.229, 10.696], [3.825, 6.855, 0.876], [2.437, 7.488, 4.188], [9.469, 6.868, 0.795], [2.541, 5.399, 8.708], [8.158, 10.296, 5.541], [6.56, 9.41, 0.743], [2.546, 2.229, 2.995], [7.754, 7.604, 9.334], [7.717, 1.117, 9.49], [1.196, 7.751, 1.679], [9.41, 1.545, 1.235], [1.334, 7.915, 9.738], [1.134, 4.914, 0.22], [10.16, 1.745, 4.136], [8.899, 2.033, 6.759], [6.402, 1.595, 6.735], [6.797, 1.601, 1.644], [1.687, 9.183, 7.253], [1.559, 3.684, 5.165], [9.395, 4.285, 5.614], [0.222, 10.323, 2.487], [6.628, 4.127, 0.654], [1.912, 10.368, 10.546], [7.397, 4.44, 7.488], [3.593, 7.358, 7.163], [10.386, 6.715, 8.585], [5.579, 5.916, 9.487], [8.071, 10.183, 2.673], [5.943, 7.541, 6.503], [0.739, 0.887, 6.584], [4.285, 9.785, 6.031], [3.593, 5.363, 4.836], [8.784, 6.735, 6.362], [9.154, 9.409, 7.808], [4.933, 1.912, 3.547], [2.743, 2.547, 8.532], [10.542, 6.32, 3.741], [6.604, 6.915, 1.509]], "Sn": [[7.325, 3.253, 5.843], [7.738, 8.441, 6.387], [3.994, 6.128, 2.776], [0.229, 5.969, 1.74], [1.739, 7.158, 7.921], [7.917, 0.49, 7.632], [6.629, 8.573, 2.739], [6.764, 4.237, 9.394], [3.038, 1.147, 9.988], [9.08, 2.861, 2.696], [9.551, 10.533, 3.965], [1.393, 8.957, 3.329], [9.628, 8.07, 9.837], [3.689, 3.279, 4.536], [6.126, 7.664, 10.435], [5.285, 2.908, 1.475], [1.524, 5.694, 4.758], [4.627, 2.218, 7.501], [10.692, 2.65, 5.962], [1.871, 3.435, 1.576], [9.299, 5.274, 7.73], [8.614, 5.923, 4.436], [7.894, 0.276, 0.564], [2.547, 0.028, 6.291], [1.386, 3.869, 9.238], [4.769, 8.919, 7.751], [3.761, 0.391, 2.864], [2.649, 8.502, 0.338]], "Zn": [[10.665, 9.701, 6.75], [5.379, 5.737, 6.001], [0.238, 0.344, 0.685], [6.649, 0.832, 3.607], [3.836, 5.407, 10.166], [7.986, 5.554, 0.963], [4.068, 8.096, 5.144]]}}, "run_times": ["melt and quench on the learned potential PET-MAD-S 1.6, 6 runs (98 to 101 atoms): 2,398 to 4,044 s each on 16 vCPUs (AMD EPYC, Intel Xeon).", "r²SCAN+rVV10 relaxation in VASP, 6 runs (98 to 101 atoms): 549 to 1,437 s each on 16 vCPUs (AMD EPYC, Intel Xeon).", "r²SCAN response to a field in VASP, 4 runs (98 to 101 atoms): 2,136 to 3,970 s each on 16 vCPUs (AMD EPYC, Intel Xeon).", "r²SCAN+rVV10 force constants in VASP, 4 runs (98 to 101 atoms): 1,356 to 2,059 s each on 16 vCPUs (AMD EPYC, Intel Xeon).", "r²SCAN+rVV10 elastic constants in VASP, 6 runs (98 to 101 atoms): 1,848 to 2,617 s each on 16 vCPUs (AMD EPYC, Intel Xeon).", "HSE06 levels in VASP, 4 runs (98 to 101 atoms): 213 to 386 s each on 16 vCPUs (AMD EPYC, Intel Xeon).", "r²SCAN optical spectrum in VASP, 4 runs (98 to 101 atoms): 1,388 to 2,723 s each on 16 vCPUs (AMD EPYC, Intel Xeon)."]}